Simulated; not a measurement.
{"formula": "Bi3CuO6", "space_group": "Cmc2_1", "property": "relaxed structure and formation energy", "method": {"name": "r²SCAN", "program": "dft", "known_error": "On oxides and halides in our tests, it missed measured formation enthalpies by 0.07 eV per atom and volumes by 1% on average. Its competing phases and elements may have used any of our builds. Put on one zero, their energies agreed within 0.13 meV per atom in nine of ten, but about one magnetic run in fifty ended in another state."}, "notes": ["The values with spin–orbit coupling rest on a further run, with no atom moved and the spins started along c. All the others leave it out. In our tests on four compounds of Pb, formation energies lay 0.12 eV per atom below measured enthalpies on average without the coupling, and 0.03 below with it.", "The hull is built from a list of measured and predicted phases of these elements, in the same method. Most of those were relaxed by a learned potential and then loosely by DFT, which in a few left the potential's cell as it was.", "In our tests the cohesive energies of 22 transition metals missed by 0.4 eV per atom on average, and a compound carries its elements' errors in proportion.", "Without spin–orbit coupling, which lowers free atoms of Tl, Pb, Bi and Po, the cohesive energy is too high.", "The states at the Fermi level are averaged over about 0.1 eV.", "A label such as Bi1 counts that element's sites, in the structure's order.", "The formation energy is relative to rhombohedral Bi, fcc Cu and O₂ molecules.", "Our list of phases has no other structure of this formula, so none was compared.", "r²SCAN binds monovalent Cu in oxides too weakly against divalent Cu and the metal, by about 0.1 eV for each Cu atom in our test against measurement. So it makes Cu₂O unstable against CuO and Cu, though the real one is stable.", "Without a U, r²SCAN can turn an insulating oxide or halide with moments into a metal.", "r²SCAN can give a metal moments that are too large, or that the real one lacks, and can choose the wrong order."], "caution": "Some of these results are doubtful; see the notes after them.", "values": {"formation_energy_eV_per_atom": -1.023, "energy_above_hull_meV_per_atom": 123, "cohesive_energy_eV_per_atom": 3.8, "band_gap_eV": 0.0, "states_at_fermi_level_per_eV_per_atom": 0.28, "unenhanced_sommerfeld_coefficient_mJ_per_K2_per_mol_of_atoms": 0.67, "density_g_per_cm3": 8.99, "volume_Å3_per_atom": 14.53, "magnetic_order": "ferromagnetic", "kind_of_order_is_decided_in_this_method": false, "net_moment_μB_per_formula_unit": 0.21, "formation_energy_with_spin_orbit_eV_per_atom": -0.885, "band_gap_with_spin_orbit_eV": 0.0, "states_at_fermi_level_with_spin_orbit_per_eV_per_atom": 0.28, "dimensions_of_bonding": 3, "is_polar": true, "nearest_neighbours_Å": {"Cu–O": 1.86, "Bi–O": 2.16}, "neighbours": {"Bi1": "5 O (2 at 2.16, 1 at 2.32 and 2 at 2.33 Å)", "Bi2": "6 O at 2.18 to 2.71 Å [1 more O at 3.08 Å]", "Cu": "5 O at 1.86 to 2.10 Å [distorted CuO₅ trigonal bipyramid]", "O1": "1 Cu at 1.86 Å and 3 Bi (1 at 2.32 and 2 at 2.48 Å)", "O2": "2 Cu at 1.91 and 2.03 Å (157° apart) and 2 Bi at 2.51 Å", "O3": "4 Bi (3 at 2.16 to 2.33 and 1 at 2.71 Å)", "O4": "1 Cu at 2.10 Å and 2 Bi at 2.18 and 2.26 Å"}, "shortest_distances_of_other_pairs_Å": {"Bi–Cu": 3.33, "Bi–Bi": 3.53, "Cu–Cu": 3.86}, "lowest_mixture_of_other_formulas": [{"formula": "Bi4O7", "space_group": "P-1", "share_of_atoms": 0.44, "formation_energy_eV_per_atom": -1.197, "structure_is_from": "the Materials Project"}, {"formula": "Bi2CuO4", "space_group": "P4/ncc", "share_of_atoms": 0.42, "formation_energy_eV_per_atom": -1.162, "structure_is_from": "the Materials Project"}, {"formula": "BiCu2O4", "space_group": "I4_1/a", "share_of_atoms": 0.14, "formation_energy_eV_per_atom": -0.937, "structure_is_from": "our own calculations"}], "energy_above_that_mixture_meV_per_atom": 123}, "structure": {"cell": {"a": 9.641, "b": 11.203, "c": 5.381}, "sites": [["Bi", "4a", 0, 0.1018, 0], ["Bi", "8b", 0.203, 0.3717, -0.0044], ["Cu", "4a", 0, 0.3766, 0.496], ["O", "4a", 0, 0.2826, 0.21], ["O", "4a", 0, 0.4714, 0.7921], ["O", "8b", 0.1406, 0.0251, 0.2677], ["O", "8b", 0.1639, 0.277, 0.6498]], "relaxed_in": "r²SCAN", "before_relaxation": {"source": "a calculated one from the Alexandria database", "space_group": "Cmc2_1", "cell": {"a": 9.582, "b": 11.275, "c": 5.484}, "sites": [["Bi", "4a", 0, 0.1035, 0], ["Bi", "8b", 0.2015, 0.3741, 0.019], ["Cu", "4a", 0, 0.373, 0.5206], ["O", "4a", 0, 0.2832, 0.2246], ["O", "4a", 0, 0.4729, 0.8122], ["O", "8b", 0.1461, 0.023, 0.2706], ["O", "8b", 0.1572, 0.2661, 0.6881]]}}, "notes_on_the_results": {"notes": ["DFT reaches this structure both by itself and after a learned potential has taken the relaxation's first steps. No distortion of lower symmetry was looked for, except any that an order of spins or orbitals brings, so the crystal may be unstable against one.", "Through its 5 O, Bi1 shares edges with 4 Bi, and corners with 6 Bi (Bi–O–Bi 97 to 125°) and 1 Cu. Through its 6 O, Bi2 shares edges with 2 Bi and 1 Cu, and corners with 7 Bi (Bi–O–Bi 97 to 125°) and 3 Cu. Through its 5 O, Cu shares edges with 2 Bi, and corners with 7 Bi and 2 Cu (Cu–O–Cu 157°).", "The magnetic order is undecided, since the lowest states are too close to rank with confidence.", "It has no gap, as the valence and conduction bands overlap, by at least 0.34 eV.", "With spin–orbit coupling it has no gap, as the valence and conduction bands, of both spins together, overlap by at least 0.31 eV. Without it there is none, as they overlap by at least 0.31 eV. The two overlaps come from different k-points, so a change in them needn't all be the coupling's."]}, "run_times": {"relaxation_and_ground_state": ["The learned potential PET-MAD, first guess at the structure, which DFT may not use (20 atoms): 15 s on 4 vCPUs (AMD EPYC).", "r²SCAN single point, 3 runs (20 atoms): from 22 s (90 k-points, light settings) to 41 s (32 k-points, spin-polarised) on 4 vCPUs (AMD EPYC), summing to 89 s.", "r²SCAN single point, 10 runs: from 16 s (20 atoms, 90 k-points, spin-polarised, light settings) to 49 s (20 atoms, 300 k-points, spin-polarised) on 16 vCPUs (AMD EPYC), summing to 5.2 min.", "r²SCAN relaxation, 2 runs (20 atoms): 13 s (54 k-points, 7 steps) and 76 s (128 k-points, spin-polarised, 10 steps) on 16 vCPUs (AMD EPYC).", "r²SCAN single point with band energies, 2 runs (20 atoms, 300 k-points, spin-polarised): 54 s (bands at 19 k-points) and 82 s (bands at 160 k-points) on 16 vCPUs (AMD EPYC).", "r²SCAN single point with density of states (20 atoms, 64 k-points, 512-point k-mesh for the density of states, spin-polarised): 42 s on 16 vCPUs (AMD EPYC).", "r²SCAN+SOC single point with density of states (20 atoms, 64 k-points, 512-point k-mesh for the density of states): 7.8 min on 16 vCPUs (AMD EPYC).", "r²SCAN+SOC single point with band energies (20 atoms, 64 k-points, bands at 20 k-points): 2.9 min on 16 vCPUs (AMD EPYC).", "Together these used 5.5 vCPU-hours."]}}